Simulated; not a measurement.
{"formula": "BaB2S3O13", "space_group": "Pnma", "property": "effective masses", "method": {"name": "r²SCAN without spin–orbit coupling or phonons, as the bare bands' conductivity masses, averaged over each edge's carriers at 300 K", "program": "The DFT code and BoltzTraP2 26.3.1", "known_error": "We have no test on bands as narrow as its holes', whose masses depend strongly on the functional, and whose real carriers often hop as small polarons, while in our tests the electrons' masses of 12 semiconductors were 8% off HSE06's."}, "notes": ["A carrier's mass is the harmonic mean over directions.", "The distance to the next band is the least at one k-point, among the states within 0.1 eV of the edge.", "Values are capped at 50 mₑ. A heavier mass is only rough, and the interpolation's noise can make it far too light.", "Coordinates of k are in the reciprocal axes of the conventional cell.", "The remaining notes are on the crystal's structure and ground state.", "The gap in r²SCAN is typically 20 to 30% too narrow, by our tests."], "values": {"electron_mass_mₑ": 0.61, "electron_masses_by_direction_mₑ": {"along c": 0.57, "along a": 0.6, "along b": 0.66}, "electron_density_of_states_mass_mₑ": 0.6, "effective_density_of_conduction_states_at_300_K_per_cm3": 1.2e+19, "conduction_bottom_at": "Γ", "distance_to_the_next_conduction_band_eV": 0.23, "hole_mass_mₑ": 6.5, "hole_masses_by_direction_mₑ": {"along c": 2.2, "along b": "over 50", "along a": "over 50"}, "hole_density_of_states_mass_mₑ": 13, "effective_density_of_valence_states_at_300_K_per_cm3": 1.2e+21, "valence_top_at": "zone-boundary point k = (0, 0.5, 0.5)", "distance_to_the_next_valence_band_eV": 0.0}, "structure": {"cell": {"a": 17.283, "b": 12.519, "c": 4.438}, "sites": [["Ba", "4c", 0.2166, 0.25, 0.0256], ["B", "8d", 0.0816, 0.6502, 0.5624], ["S", "4c", 0.0449, 0.25, 0.6381], ["S", "8d", 0.1497, 0.564, 0.0566], ["O", "4c", 0.0473, 0.25, 0.96], ["O", "4c", 0.1218, 0.25, 0.5081], ["O", "4c", 0.3813, 0.25, 0.0319], ["O", "8d", 0.0013, 0.1526, 0.5199], ["O", "8d", 0.0808, 0.6067, 0.8793], ["O", "8d", 0.1215, 0.5654, 0.3826], ["O", "8d", 0.165, 0.0453, 0.9824], ["O", "8d", 0.2152, 0.6356, 0.0225]], "relaxed_in": "r²SCAN", "starting_structure": "a calculated one from the Materials Project"}, "ground_state": {"method": "r²SCAN", "program": "dft", "energy_above_hull_meV_per_atom": 0, "magnetic_order": "none"}, "notes_on_the_results": {"notes": ["Holes, whose edge lies at the zone-boundary point k = (0, 0.5, 0.5): 2.23 mₑ along c, 82 along b and 580 along a, with a harmonic mean of 6.50. Their density-of-states mass, with all bands and valleys, is 13.0 mₑ. Four bands meet at the edge."]}, "run_times": {"this_property": ["r²SCAN single point with band energies, 7 runs (76 atoms, 12 k-points): from 18 s (bands at 1 k-point) to 8.2 min (bands at 320 k-points) on 16 vCPUs (AMD EPYC), summing to 19 min.", "BoltzTraP2, band interpolation and Boltzmann transport (76 atoms, 20 bands, 272 irreducible k-points): 12 s on 4 vCPUs (AMD EPYC).", "Together these used 5.1 vCPU-hours."]}}